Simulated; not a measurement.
{"formula": "BiAlSe", "space_group": "P2_1/m", "property": "band gap", "method": {"name": "HSE06, without phonons or spin–orbit coupling, but for the values that name the coupling", "program": "dft", "known_error": "In our tests on 56 compounds of Tl, Pb or Bi, HSE06 without spin–orbit coupling missed the measured gap by 0.5 eV on average, and was usually too wide."}, "notes": ["HSE06's band edges were sought on its k-mesh, at points where the ground state's bands lie at or near their edges, and where its own levels pointed to a narrower gap. So a place that symmetry doesn't fix is usually taken from those bands, and is only rough.", "The change that spin–orbit coupling makes to the gap is from HSE06 made self-consistent with it.", "The gap with the coupling is the one to compare with measurement.", "In our tests on 16 gaps under 4 eV, HSE06 with the coupling was 0.2 eV narrower than measured on average, and it can be 1 eV narrower in an ionic crystal.", "Coordinates of k are in the reciprocal axes of the conventional cell.", "The remaining notes are on the crystal's structure and ground state.", "The ground state's two gaps alone don't show whether spin–orbit coupling has inverted the bands."], "caution": "Some of these results are doubtful; see the notes after them.", "values": {"band_gap_eV": 0.9, "gap_type": "indirect", "valence_top_at": "zone-boundary point k = (0.5, 0, 0)", "conduction_bottom_at": "near k = (0.01, 0.37, 0.48)", "least_direct_gap_eV": 1.13, "least_direct_gap_at": "zone-boundary point k = (0.5, 0, 0)", "band_gap_with_spin_orbit_eV": 0.42, "least_direct_gap_with_spin_orbit_eV": 0.54}, "structure": {"cell": {"a": 6.231, "b": 3.983, "c": 7.489, "beta": 105.24}, "sites": [["Bi", "2e", 0.1863, 0.25, 0.0418], ["Al", "2e", 0.121, 0.25, 0.6678], ["Se", "2e", 0.7404, 0.25, 0.4661]], "relaxed_in": "r²SCAN+rVV10", "starting_structure": "a calculated one from the Alexandria database"}, "ground_state": {"method": "r²SCAN+rVV10", "program": "dft", "energy_above_hull_meV_per_atom": 52, "band_gap_eV": 0.69, "band_gap_with_spin_orbit_eV": 0.27, "magnetic_order": "none"}, "notes_on_the_results": {"notes": ["In so narrow a gap the coupling may have inverted the bands, which this calculation doesn't check."]}, "run_times": {"this_property": ["HSE06 single point with band energies, 3 runs (6 atoms): from 18 s (48 k-points, bands at 9 k-points) to 25 s (80 k-points, bands at 8 k-points) on 16 vCPUs (AMD EPYC), summing to 66 s.", "HSE06+SOC single point with band energies, 2 runs (6 atoms, 72 k-points): 2.0 min (bands at 5 k-points) and 2.0 min (bands at 3 k-points) on 16 vCPUs (AMD EPYC).", "Together these used 81 vCPU-minutes."]}}